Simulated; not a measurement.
{"series": "the step H in the O vacancy → the vacancy + H on a nearby anion, in a cell of charge +1, at the O vacancy of amorphous Al₂O₃ in a stack of amorphous Al₂O₃ on amorphous In₃GaZn₂O₈, by its depth at interface 1, amorphous In₃GaZn₂O₈ under amorphous Al₂O₃", "what_changes": "its depth, and with it the local bonds and strain, which differ from site to site", "about": "These values are gathered from the members' own records, and the series may have further members that aren't given here. A pair of members is compared in the methods that have both. The methods disagree on it if two put it in opposite orders, each by more than any stated margin, and it's otherwise too close to tell if one is within that margin. Signs are counted likewise. A percentage is null where the mean size is within the margin. Agreement between methods doesn't show that they're right.", "quantities": [{"quantity": "the barrier from the start, in eV", "methods_and_checks": ["Plane-wave PAW DFT, with waves that fade out about a cutoff of 510 eV and end at 561, the one k-point (¼, ¼, ¼) and 0.01 eV of Gaussian smearing. A learned potential proposed each route, and r²SCAN and HSE06 each relaxed its ends and its elastic band, unless a member's note says otherwise. The other hybrids are single points on HSE06's path, and the other functionals on r²SCAN's. Each member has its own lowest route, so the partner atoms can differ, as well as what the series changes. A route has a start and an end. Each is this route's own local minimum, with the reactants or the products side by side, and their lowest form can lie well under it. Against 10 measured activation energies of H₂'s reaction with dangling bonds and of the H's loss, with zero-point terms, HSE06 was 0.35 eV off on average (16% of their size). That missed our marks, but beat predicting no change between like cases. The others' mean misses were: HISS 0.36 eV (17%), r²SCAN 0.39 eV (18%). At the Si and Ge of a channel, its barriers counted from H₂ in the gas were on average 0.33 eV too low (21%), and its energies to free an H atom 0.48 eV too high (18%). Some of the measured barriers count from H₂ dissolved in the oxide, which could move that first error by 0.1 eV (6%) either way. Those are all in Si, SiGe, SiC or SiO₂, and no other material's, passivant's or step's energy was checked."], "members": [{"member": "at a depth of 0.4 Å (O134, which was bonded to three Al)", "note": "The two paths differ in whether Zn44–O104 and Zn44–O264 change, so some of the functionals' spread may come from that.", "HSE06": 2.08, "HISS": 2.35, "r²SCAN": 2.08}, {"member": "at a depth of 1.3 Å (O101, which was bonded to two Al and one Ga)", "note": "In HSE06 and r²SCAN the program warned that an end may lie above its minimum, which would make the barrier from it too low. In r²SCAN another route's start, with the reactants placed otherwise, lies 0.66 eV under this one's, so the barrier from there is that much higher.", "HSE06": 1.43, "HISS": 1.66, "r²SCAN": 1.39}, {"member": "at a depth of 2.2 Å (O122, which was bonded to two Al and one In)", "note": "In HSE06 and r²SCAN the program warned that an end may lie above its minimum, which would make the barrier from it too low. In HSE06 the path passes a well of at least 0.50 eV, so it is more than one step, and only one of its tops was climbed. In HSE06 the path dips at least 0.13 eV under its start on that side of the top, so the barrier from that dip is higher. In r²SCAN the path passes a well of at least 0.42 eV, so it is more than one step, and only one of its tops was climbed. In r²SCAN the path dips at least 0.07 eV under its start on that side of the top, so the barrier from that dip is higher. In r²SCAN another route's start, with the reactants placed otherwise, lies 0.31 eV under this one's, so the barrier from there is that much higher. In r²SCAN another route's end, with the products placed otherwise, lies 1.38 eV under this one's, so the barrier from there is that much higher.", "HSE06": 2.74, "HISS": 3.25, "r²SCAN": 2.49}, {"member": "at a depth of 5.2 Å (O79, which was bonded to four Al)", "note": "In HSE06 an atom over 5 Å away moves by over 0.4 Å between the ends, so the energies may include a change in the stack itself. The two paths differ in whether Al156–H271 changes, so some of the functionals' spread may come from that.", "HSE06": 3.5, "HISS": 3.81, "r²SCAN": 3.47}], "agreement": {"margin": 0.05, "all methods": {"on_each_member's_sign": {"agree": 4, "disagree": 0}, "on_each_pair's_order": {"agree": 6, "disagree": 0}}, "HISS against HSE06": {"on_each_member's_sign": {"agree": 4, "disagree": 0}, "on_each_pair's_order": {"agree": 6, "disagree": 0}, "mean_difference": 0.33, "mean_absolute_difference_as_percent_of_the_mean_size": 13.5, "mean_absolute_difference_in_changes_between_members_as_percent_of_their_mean_size": 12.8}, "r²SCAN against HSE06": {"on_each_member's_sign": {"agree": 4, "disagree": 0}, "on_each_pair's_order": {"agree": 6, "disagree": 0}, "mean_difference": -0.08, "mean_absolute_difference_as_percent_of_the_mean_size": 3.3, "mean_absolute_difference_in_changes_between_members_as_percent_of_their_mean_size": 11.1}}}, {"quantity": "the reverse barrier, in eV", "methods_and_checks": ["Plane-wave PAW DFT, with waves that fade out about a cutoff of 510 eV and end at 561, the one k-point (¼, ¼, ¼) and 0.01 eV of Gaussian smearing. A learned potential proposed each route, and r²SCAN and HSE06 each relaxed its ends and its elastic band, unless a member's note says otherwise. The other hybrids are single points on HSE06's path, and the other functionals on r²SCAN's. Each member has its own lowest route, so the partner atoms can differ, as well as what the series changes. A route has a start and an end. Each is this route's own local minimum, with the reactants or the products side by side, and their lowest form can lie well under it. Against 10 measured activation energies of H₂'s reaction with dangling bonds and of the H's loss, with zero-point terms, HSE06 was 0.35 eV off on average (16% of their size). That missed our marks, but beat predicting no change between like cases. The others' mean misses were: HISS 0.36 eV (17%), r²SCAN 0.39 eV (18%). At the Si and Ge of a channel, its barriers counted from H₂ in the gas were on average 0.33 eV too low (21%), and its energies to free an H atom 0.48 eV too high (18%). Some of the measured barriers count from H₂ dissolved in the oxide, which could move that first error by 0.1 eV (6%) either way. Those are all in Si, SiGe, SiC or SiO₂, and no other material's, passivant's or step's energy was checked."], "members": [{"member": "at a depth of 0.4 Å (O134, which was bonded to three Al)", "note": "The two paths differ in whether Zn44–O104 and Zn44–O264 change, so some of the functionals' spread may come from that.", "HSE06": 1.1, "HISS": 1.22, "r²SCAN": 0.9}, {"member": "at a depth of 1.3 Å (O101, which was bonded to two Al and one Ga)", "note": "In HSE06 and r²SCAN the program warned that an end may lie above its minimum, which would make the barrier from it too low. In r²SCAN another route's start, with the reactants placed otherwise, lies 0.66 eV under this one's, so the barrier from there is that much higher.", "HSE06": 1.13, "HISS": 1.16, "r²SCAN": 1.1}, {"member": "at a depth of 2.2 Å (O122, which was bonded to two Al and one In)", "note": "In HSE06 and r²SCAN the program warned that an end may lie above its minimum, which would make the barrier from it too low. In HSE06 the path passes a well of at least 0.50 eV, so it is more than one step, and only one of its tops was climbed. In HSE06 the path dips at least 0.13 eV under its start on that side of the top, so the barrier from that dip is higher. In r²SCAN the path passes a well of at least 0.42 eV, so it is more than one step, and only one of its tops was climbed. In r²SCAN the path dips at least 0.07 eV under its start on that side of the top, so the barrier from that dip is higher. In r²SCAN another route's start, with the reactants placed otherwise, lies 0.31 eV under this one's, so the barrier from there is that much higher. In r²SCAN another route's end, with the products placed otherwise, lies 1.38 eV under this one's, so the barrier from there is that much higher.", "HSE06": 2.51, "HISS": 2.76, "r²SCAN": 2.22}, {"member": "at a depth of 5.2 Å (O79, which was bonded to four Al)", "note": "In HSE06 an atom over 5 Å away moves by over 0.4 Å between the ends, so the energies may include a change in the stack itself. The two paths differ in whether Al156–H271 changes, so some of the functionals' spread may come from that.", "HSE06": 1.44, "HISS": 1.48, "r²SCAN": 1.29}], "agreement": {"margin": 0.05, "all methods": {"on_each_member's_sign": {"agree": 4, "disagree": 0}, "on_each_pair's_order": {"agree": 5, "disagree": 1}}, "HISS against HSE06": {"on_each_member's_sign": {"agree": 4, "disagree": 0}, "on_each_pair's_order": {"agree": 5, "disagree": 0, "too_close_to_tell": 1}, "mean_difference": 0.11, "mean_absolute_difference_as_percent_of_the_mean_size": 7.1, "mean_absolute_difference_in_changes_between_members_as_percent_of_their_mean_size": 16.3}, "r²SCAN against HSE06": {"on_each_member's_sign": {"agree": 4, "disagree": 0}, "on_each_pair's_order": {"agree": 5, "disagree": 0, "too_close_to_tell": 1}, "mean_difference": -0.167, "mean_absolute_difference_as_percent_of_the_mean_size": 10.8, "mean_absolute_difference_in_changes_between_members_as_percent_of_their_mean_size": 18.3}}}, {"quantity": "the reaction energy, in eV", "methods_and_checks": ["Plane-wave PAW DFT, with waves that fade out about a cutoff of 510 eV and end at 561, the one k-point (¼, ¼, ¼) and 0.01 eV of Gaussian smearing. A learned potential proposed each route, and r²SCAN and HSE06 each relaxed its ends and its elastic band, unless a member's note says otherwise. The other hybrids are single points on HSE06's path, and the other functionals on r²SCAN's. Each member has its own lowest route, so the partner atoms can differ, as well as what the series changes. A route has a start and an end. Each is this route's own local minimum, with the reactants or the products side by side, and their lowest form can lie well under it. Against 10 measured activation energies of H₂'s reaction with dangling bonds and of the H's loss, with zero-point terms, HSE06 was 0.35 eV off on average (16% of their size). That missed our marks, but beat predicting no change between like cases. The others' mean misses were: HISS 0.36 eV (17%), r²SCAN 0.39 eV (18%). At the Si and Ge of a channel, its barriers counted from H₂ in the gas were on average 0.33 eV too low (21%), and its energies to free an H atom 0.48 eV too high (18%). Some of the measured barriers count from H₂ dissolved in the oxide, which could move that first error by 0.1 eV (6%) either way. Those are all in Si, SiGe, SiC or SiO₂, and no other material's, passivant's or step's energy was checked."], "members": [{"member": "at a depth of 0.4 Å (O134, which was bonded to three Al)", "note": "The two paths differ in whether Zn44–O104 and Zn44–O264 change, so some of the functionals' spread may come from that.", "HSE06": 0.98, "HISS": 1.12, "r²SCAN": 1.18}, {"member": "at a depth of 1.3 Å (O101, which was bonded to two Al and one Ga)", "note": "In HSE06 and r²SCAN the program warned that an end may lie above its minimum, which would make the barrier from it too low. In r²SCAN another route's start, with the reactants placed otherwise, lies 0.66 eV under this one's, so the barrier from there is that much higher.", "HSE06": 0.3, "HISS": 0.49, "r²SCAN": 0.29}, {"member": "at a depth of 2.2 Å (O122, which was bonded to two Al and one In)", "note": "In HSE06 and r²SCAN the program warned that an end may lie above its minimum, which would make the barrier from it too low. In HSE06 the path passes a well of at least 0.50 eV, so it is more than one step, and only one of its tops was climbed. In HSE06 the path dips at least 0.13 eV under its start on that side of the top, so the barrier from that dip is higher. In r²SCAN the path passes a well of at least 0.42 eV, so it is more than one step, and only one of its tops was climbed. In r²SCAN the path dips at least 0.07 eV under its start on that side of the top, so the barrier from that dip is higher. In r²SCAN another route's start, with the reactants placed otherwise, lies 0.31 eV under this one's, so the barrier from there is that much higher. In r²SCAN another route's end, with the products placed otherwise, lies 1.38 eV under this one's, so the barrier from there is that much higher.", "HSE06": 0.23, "HISS": 0.49, "r²SCAN": 0.27}, {"member": "at a depth of 5.2 Å (O79, which was bonded to four Al)", "note": "In HSE06 an atom over 5 Å away moves by over 0.4 Å between the ends, so the energies may include a change in the stack itself. The two paths differ in whether Al156–H271 changes, so some of the functionals' spread may come from that.", "HSE06": 2.05, "HISS": 2.32, "r²SCAN": 2.18}], "agreement": {"margin": 0.05, "all methods": {"on_each_member's_sign": {"agree": 4, "disagree": 0}, "on_each_pair's_order": {"agree": 5, "disagree": 0, "too_close_to_tell": 1}}, "HISS against HSE06": {"on_each_member's_sign": {"agree": 4, "disagree": 0}, "on_each_pair's_order": {"agree": 5, "disagree": 0, "too_close_to_tell": 1}, "mean_difference": 0.215, "mean_absolute_difference_as_percent_of_the_mean_size": 24.2, "mean_absolute_difference_in_changes_between_members_as_percent_of_their_mean_size": 7.5}, "r²SCAN against HSE06": {"on_each_member's_sign": {"agree": 4, "disagree": 0}, "on_each_pair's_order": {"agree": 5, "disagree": 0, "too_close_to_tell": 1}, "mean_difference": 0.09, "mean_absolute_difference_as_percent_of_the_mean_size": 10.7, "mean_absolute_difference_in_changes_between_members_as_percent_of_their_mean_size": 11.7}}}]}